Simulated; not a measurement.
{"material": "amorphous Nb₆₉Ti₃₁ oxide", "family": "optical oxide films and glasses", "design": {"base": "Nb", "second": "Ti", "second_percent": 31, "third": null, "third_percent": 0, "fourth": null, "fourth_percent": 0}, "nominal_atomic_percent": {"Nb": 20.63, "O": 70.1, "Ti": 9.27}, "method": "One cell of this glass, which learned potentials quenched from the melt and DFT then relaxed. One cell's values scatter about the glass's. Springs kept the hot anions from pairing. So fast a quench leaves more disorder than a real glass has, and the composition may really crystallise or unmix. VASP then calculated the cells in r²SCAN+rVV10 at one k-point, without spin. A cell counts as relaxed if no force is over 0.15 eV/Å. A learned potential proposes how the ions follow a strain or a field, and directions in which it slides are pinned. That can leave one cell's modulus a fifth too high. The moduli are Voigt's averages, an upper bound. Neighbours are counted within 1.32 times the cation's usual distance to its three nearest anions, and their means are over the cations. The mean bond length averages each kind of bond's median. The formation energy is from the elements' crystals and molecules, whose runs had their own cutoff and k-meshes, with no correction. The electrons' responses are plain r²SCAN's. The spectrum is of independent electrons on a finer mesh, with the empty bands raised by HSE06's shift. Tauc's line is fitted where α is 30,000 to 200,000 per cm, and no gap is given where it ends well below the cells' lowest transitions. The index is at 633 nm, from ε∞ in a finite field, with that spectrum's dispersion.", "check_against_measurements": {"summary": "Against measurements on dense films and bulk glasses of oxides and oxynitrides, this method's mean error, and its root-mean-square error in a change, were: density 1% low and 5% (45 cases); Young's modulus 18% low and 21% (29 cases); index 1% high and 3% (34 cases); dielectric constant κ 3% low and 37% (76 cases); Tauc gap 13% low and 23% (31 cases, and 1 with no value). Over amorphous materials of all sorts, they were 1% high and 2% for 50 bond lengths, and 1% high and 13% for 53 coordination numbers. No formation energy or thermal conductivity was compared.", "properties": {"density": {"bar": "met", "least_change_taken_as_resolved": "12%"}, "Young's modulus": {"bar": "missed, with an error in a change of 21% (23% among films), against a bar of 11% and 64% for predicting no change", "least_change_taken_as_resolved": "26%"}, "refractive index": {"bar": "missed, with an error in a change of 4.1% among films, against a bar of 3.5% and 19% for predicting no change", "least_change_taken_as_resolved": "7%"}, "dielectric constant κ": {"bar": "missed, with an error in a change of 37% (45% among films), against a bar of 15% and 90% for predicting no change", "least_change_taken_as_resolved": "57%"}, "Tauc gap": {"bar": "missed, with an error in a change of 23%, against a bar of 9% and 39% for predicting no change", "least_change_taken_as_resolved": "26%"}, "mean bond length": {"bar": "missed, with an error in a change of 2.7% among films, against a bar of 2% and 22% for predicting no change", "least_change_taken_as_resolved": "4%"}, "mean coordination number": {"bar": "missed, with an error in a change of 13% (15% among films), against a bar of 10% and 69% for predicting no change", "least_change_taken_as_resolved": "17%"}}}, "atoms_in_the_cell": {"Nb": 20, "O": 68, "Ti": 9}, "density_g_per_cm3": 4.196, "youngs_modulus_gpa": 64.672, "mean_coordination": 5.379, "mean_bond_length_angstrom": 1.933, "formation_energy_ev_per_atom": -2.962, "bulk_modulus_gpa": 39.383, "shear_modulus_gpa": 26.369, "failures": [], "structure_from_the_learned_potential": {"cubic_cell_side_angstrom": 10.999, "positions_angstrom": {"Nb": [[1.772, 6.095, 10.197], [7.296, 4.865, 9.138], [6.401, 0.588, 1.459], [0.465, 3.798, 5.02], [7.138, 8.101, 0.225], [7.109, 5.917, 3.051], [5.579, 9.332, 8.162], [9.155, 1.846, 9.894], [1.817, 2.583, 8.594], [1.67, 6.549, 7.217], [4.327, 7.487, 2.652], [4.376, 2.658, 6.487], [8.218, 2.478, 3.488], [10.097, 9.817, 5.546], [10.734, 8.654, 0.389], [5.189, 6.095, 6.177], [5.8, 1.89, 9.333], [5.215, 3.542, 1.152], [2.212, 10.083, 7.177], [9.985, 6.938, 3.442]], "O": [[6.23, 7.561, 1.873], [5.892, 1.59, 7.194], [5.56, 0.094, 9.24], [4.109, 8.85, 3.815], [6.415, 2.655, 2.223], [7.486, 2.867, 8.769], [3.691, 8.259, 1.137], [0.922, 1.982, 5.305], [1.578, 4.557, 9.027], [4.133, 9.998, 7.095], [10.032, 9.01, 9.697], [6.469, 9.912, 0.704], [2.985, 6.237, 2.964], [2.753, 10.726, 0.204], [10.593, 8.132, 4.71], [9.768, 2.873, 4.415], [5.585, 5.212, 1.975], [7.124, 10.212, 7.432], [8.777, 8.4, 0.897], [9.071, 3.151, 1.812], [9.188, 0.444, 8.664], [1.68, 8.217, 6.506], [5.916, 3.93, 10.396], [2.851, 5.432, 0.47], [9.303, 8.789, 7.015], [0.237, 6.592, 8.413], [10.55, 1.431, 10.984], [10.988, 7.469, 1.96], [10.859, 2.864, 8.53], [1.487, 7.979, 10.806], [0.605, 4.301, 1.69], [5.234, 4.147, 5.818], [7.309, 8.767, 9.387], [4.711, 8.686, 9.741], [5.63, 6.499, 4.358], [0.364, 10.542, 6.627], [7.239, 6.315, 10.424], [9.255, 3.936, 10.303], [2.169, 9.474, 8.87], [2.102, 0.901, 7.825], [7.089, 2.015, 4.897], [1.95, 4.087, 4.025], [8.786, 5.812, 1.924], [5.934, 10.428, 5.034], [8.897, 5.234, 8.158], [10.536, 5.326, 4.047], [3.393, 6.087, 6.214], [1.607, 1.272, 2.379], [10.87, 5.702, 10.64], [4.928, 0.254, 2.631], [5.131, 1.666, 0.267], [7.556, 4.372, 3.838], [0.595, 4.99, 6.469], [7.621, 1.333, 10.831], [10.814, 10.675, 3.915], [3.496, 3.329, 1.854], [8.691, 0.021, 5.531], [4.184, 2.611, 8.671], [1.987, 2.145, 10.397], [8.157, 7.271, 3.92], [7.909, 0.718, 2.587], [6.109, 5.369, 7.87], [4.126, 1.526, 5.067], [2.838, 6.775, 8.741], [2.504, 10.585, 4.93], [0.278, 10.232, 0.981], [2.645, 3.304, 6.903], [5.631, 7.749, 7.049]], "Ti": [[2.292, 4.637, 2.249], [8.76, 9.624, 8.468], [4.349, 10.735, 4.266], [1.255, 0.667, 4.099], [9.887, 4.519, 1.075], [10.487, 4.782, 8.935], [6.966, 0.527, 5.974], [1.342, 0.878, 0.654], [3.093, 9.132, 10.547]]}}, "structure_relaxed_by_dft": {"cubic_cell_side_angstrom": 11.015, "positions_angstrom": {"Nb": [[1.786, 6.093, 10.231], [7.301, 4.865, 9.163], [6.415, 0.598, 1.461], [0.432, 3.795, 5.037], [7.114, 8.12, 0.204], [7.106, 5.933, 3.048], [5.589, 9.351, 8.189], [9.161, 1.859, 9.916], [1.81, 2.591, 8.597], [1.667, 6.548, 7.234], [4.331, 7.499, 2.662], [4.386, 2.657, 6.488], [8.215, 2.485, 3.499], [10.124, 9.849, 5.541], [10.747, 8.66, 0.365], [5.199, 6.104, 6.192], [5.79, 1.897, 9.344], [5.199, 3.535, 1.15], [2.244, 10.101, 7.167], [9.992, 6.947, 3.441]], "O": [[6.219, 7.548, 1.867], [5.9, 1.615, 7.224], [5.548, 0.088, 9.257], [4.143, 8.858, 3.839], [6.422, 2.656, 2.219], [7.497, 2.856, 8.789], [3.68, 8.27, 1.149], [0.936, 1.985, 5.299], [1.581, 4.554, 9.049], [4.17, 10.04, 7.069], [10.036, 9.032, 9.698], [6.486, 9.922, 0.727], [2.998, 6.237, 2.984], [2.759, 10.733, 0.208], [10.591, 8.152, 4.711], [9.761, 2.855, 4.46], [5.605, 5.193, 1.98], [7.122, 10.235, 7.441], [8.771, 8.381, 0.854], [9.099, 3.158, 1.843], [9.202, 0.478, 8.654], [1.695, 8.228, 6.536], [5.923, 3.936, 10.41], [2.882, 5.428, 0.477], [9.322, 8.837, 7.019], [0.247, 6.6, 8.439], [10.57, 1.454, 11.0], [10.973, 7.489, 1.948], [10.857, 2.868, 8.567], [1.494, 7.988, 10.806], [0.615, 4.324, 1.674], [5.222, 4.157, 5.819], [7.323, 8.802, 9.391], [4.758, 8.666, 9.788], [5.639, 6.503, 4.363], [0.384, 10.555, 6.63], [7.235, 6.321, 10.427], [9.248, 3.945, 10.329], [2.228, 9.495, 8.871], [2.122, 0.916, 7.813], [7.072, 2.044, 4.917], [1.928, 4.087, 4.041], [8.787, 5.81, 1.915], [5.993, 10.457, 5.027], [8.909, 5.232, 8.171], [10.557, 5.332, 4.047], [3.407, 6.094, 6.252], [1.607, 1.265, 2.365], [10.879, 5.718, 10.648], [4.939, 0.255, 2.641], [5.137, 1.673, 0.269], [7.568, 4.381, 3.826], [0.58, 4.976, 6.501], [7.641, 1.31, 10.862], [10.847, 10.695, 3.912], [3.495, 3.316, 1.888], [8.712, 0.038, 5.533], [4.181, 2.626, 8.693], [1.991, 2.144, 10.403], [8.165, 7.298, 3.9], [7.913, 0.715, 2.613], [6.12, 5.352, 7.877], [4.13, 1.532, 5.066], [2.835, 6.775, 8.775], [2.526, 10.593, 4.935], [0.264, 10.244, 0.96], [2.664, 3.333, 6.935], [5.625, 7.753, 7.088]], "Ti": [[2.295, 4.632, 2.282], [8.771, 9.676, 8.471], [4.395, 10.74, 4.277], [1.286, 0.662, 4.098], [9.896, 4.532, 1.075], [10.496, 4.793, 8.944], [6.997, 0.553, 5.987], [1.345, 0.875, 0.638], [3.119, 9.141, 10.563]]}}, "run_times": ["melt and quench on the learned potential PET-MAD-S 1.6 (with VASP's single points, to correct its pressure), 6 runs (97 atoms): 8,108 to 8,432 s each on 4 vCPUs (AMD EPYC).", "r²SCAN+rVV10 relaxation in VASP, 6 runs (97 atoms): 582 to 1,464 s each on 16 vCPUs (AMD EPYC, Intel Xeon).", "r²SCAN response to a field in VASP, 4 runs (97 atoms): 2,098 to 3,795 s each on 16 vCPUs (AMD EPYC, Intel Xeon).", "r²SCAN response to a field in VASP (again, by damped steps, as the Born charges had missed their sum rule), 3 runs (97 atoms): 5,636 to 6,547 s each on 16 vCPUs (AMD EPYC).", "r²SCAN+rVV10 force constants in VASP, 4 runs (97 atoms): 635 to 1,231 s each on 16 vCPUs (AMD EPYC, Intel Xeon).", "r²SCAN+rVV10 elastic constants in VASP, 6 runs (97 atoms): 940 to 1,715 s each on 16 vCPUs (AMD EPYC, Intel Xeon).", "HSE06 levels in VASP, 4 runs (97 atoms): 239 to 361 s each on 16 vCPUs (AMD EPYC).", "r²SCAN optical spectrum in VASP, 4 runs (97 atoms): 762 to 1,286 s each on 16 vCPUs (AMD EPYC)."]}